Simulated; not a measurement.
{"formula": "SrMgSn", "space_group": "P4/nmm", "property": "optical response and colour of a metal", "method": {"name": "r²SCAN", "program": "dft", "known_error": "In our tests on 21 metals, its reflectance near 633 nm missed the measured one by 4 percentage points in the median, but by 19 to 28 in copper, TiN and AuAl₂, and in an earlier test by 38 in VN."}, "notes": ["The spectrum is that of independent particles, without local fields or spin–orbit coupling. The free electrons' damping isn't calculated, but taken as 0.1 eV. The transitions between bands are smeared by 0.1 eV, and their lifetimes, which would smooth peaks and dips, are left out.", "A reflectance is a flat surface's at normal incidence, and the colour is that of its mirror reflection in daylight. They and ε are means over polarisations. The film is free-standing and has that mean ε, and the sunlight is AM1.5G. The sphere is far smaller than the wavelength, and a value for a range is a mean over photon energy. The dip is the lowest clear local minimum from 390 to 750 nm, and its place is only rough."], "caution": "Some of these results are doubtful; see the notes after them.", "values": {"unscreened_plasma_energy_of_free_electrons_eV": null, "polarisation_of_plasmon_and_onset": "none, as they are those of the mean ε", "lowest_plasmon_eV": null, "interband_onset_eV": null, "reflectance_percent": {"450 nm": 54, "550 nm": 58, "633 nm": 51, "650 nm": 51}, "permittivity_at_633_nm": {"ε1": 25, "ε2": 20}, "dip_in_reflectance": {"wavelength_nm": 420, "reflectance_percent": 50}, "interband_ε2": {"0.5 eV": 2.6, "0.75 eV": 2.8, "1 eV": 2.8, "1.25 eV": 3.5, "1.5 eV": 5.7, "2 eV": 21, "3 eV": 17, "5 eV": 4.4}, "colour_CIELAB": {"L*": 80, "a*": -6, "b*": 2, "C*": 6}, "sunlight_absorbed_by_an_opaque_piece_percent": 53, "daylight_through_a_10_nm_film_percent": 13, "width_of_hyperbolic_range_eV": 0.0, "absorption_of_a_small_sphere_in_water_um2_per_um3": {"400 to 700 nm": 10, "700 to 1350 nm": 1.1}, "mean_interband_ε2_from_800_to_2500_nm": 3.4}, "structure": {"origin_choice": 2, "cell": {"a": 4.785, "c": 7.931}, "sites": [["Sr", "2c", 0.25, 0.25, 0.3358], ["Mg", "2a", 0.75, 0.25, 0], ["Sn", "2c", 0.25, 0.25, 0.7747]], "relaxed_in": "r²SCAN", "starting_structure": "a calculated one from the Alexandria database"}, "ground_state": {"method": "r²SCAN", "program": "dft", "energy_above_hull_meV_per_atom": 0, "magnetic_order": "none"}, "notes_on_the_results": {"notes": ["In this method it is a semimetal, whose few free carriers depend on how the Fermi level is smeared. Their plasma energy comes out about 0.7 eV (0.8 across c and 0.3 along c), which is too rough to count as a value, and the plasmon gets none either.", "Up to 8 eV, the mean ε₂ of the transitions between bands has a local peak of 36 at 2.3 eV. It is already over 1 at 0.3 eV, the lowest energy that is looked at, so no onset is given.", "At 633 nm, depending on the polarisation, it reflects 50% across c and 53% along c, a contrast of 3 points.", "The absorption of a small sphere of it in water has no strong, clear peak between 0.5 and 5 eV, but rises to 115 μm² per μm³ by 5 eV. The sphere's plasmon needs ε₁ near −3.5 and a small ε₂.", "From 2.69 eV to 3.08 eV, ε₁ is negative for one polarisation and positive for another, and that is the widest of several such stretches. But to count as hyperbolic it has to be larger in size than ε₂ in both, and no such range is 0.05 eV wide. Within that stretch it comes nearest at 2.92 eV, where ε is 5.1 + 16i across c and −6.3 + 13i along c.", "The remaining notes are on the crystal's structure and ground state.", "The ground state's bands, in r²SCAN, touch or overlap only slightly, and that functional can close a real gap."]}, "run_times": {"this_property": ["r²SCAN single point with independent-particle optics (6 atoms, 384 k-points, 192-point k-mesh for the optics, 95 bands, k·p interpolation between the k-points): 40 s on 4 vCPUs (AMD EPYC)."]}}